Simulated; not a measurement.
{"formula": "HgBeS2", "space_group": "Cm", "property": "large polarons", "method": {"name": "r²SCAN, by Fröhlich's model and Feynman's solution of it, from the band masses, the Born charges and the vibrations at Γ", "program": "dft", "known_error": "In our tests on six simple semiconductors and halides, the electrons' coupling lay within 20% of the value that follows from measurements in five (listed by Devreese, arXiv:cond-mat/0004497) and was half of it in CuCl (whose measured phonon we took from memory), and holes, edges of d or f bands and compounds of Pb, Bi or Po weren't tested."}, "notes": ["Spin–orbit coupling is left out. Where an edge is made of the levels of Hg, other than s levels, it can change that carrier's mass severalfold, and the other values change with the mass.", "Masses are in electron masses, at the polar phonons' energy from each band edge, and α is the Fröhlich coupling. The model leaves out short-range forces, which can trap a carrier whatever its α.", "The remaining notes are on the crystal's structure and ground state.", "The gap in r²SCAN is typically 20 to 30% too narrow, by our tests."], "caution": "Some of these results are doubtful; see the notes after them.", "values": {"electron_frohlich_coupling": 0.911, "electron_polaron_binding_meV": 25, "electron_polaron_mass_m_e": 0.26, "hole_frohlich_coupling": 1.55, "hole_polaron_binding_meV": 44, "hole_polaron_mass_m_e": 0.8, "mean_longitudinal_polar_phonon_meV": 27}, "structure": {"cell": {"a": 12.43, "b": 3.705, "c": 6.781, "beta": 98.11}, "sites": [["Hg", "2a", 0, 0, 0], ["Hg", "2a", 0.2387, 0, 0.713], ["Be", "2a", 0.4894, 0, 0.4629], ["Be", "2a", 0.7501, 0, 0.2336], ["S", "2a", 0.2088, 0, 0.075], ["S", "2a", 0.4451, 0, 0.7473], ["S", "2a", 0.66, 0, 0.4761], ["S", "2a", 0.9224, 0, 0.3217]], "relaxed_in": "r²SCAN", "starting_structure": "a calculated one from the Alexandria database"}, "ground_state": {"method": "r²SCAN", "program": "dft", "energy_above_hull_meV_per_atom": 78, "magnetic_order": "none"}, "notes_on_the_results": {"notes": ["ε∞ is 6.72 and ε₀ is 14.4, and 1/ε∞ − 1/ε₀, as a mean over directions, is 0.0790. The longitudinal polar modes that screen most lie between 9 and 72 meV. One mean stands for them only roughly.", "Electrons, at Γ: the conductivity mass is 0.22, and α uses ⟨√m⟩² = 0.23. Summed over the polar modes, α is 0.91, and with a mean phonon of 27 meV the length √(ħ/2mω) is 24.8 Å. The polaron is bound by 25.3 meV, and its mass is 0.26.", "Holes, at Γ: the conductivity mass is 0.48, and α uses ⟨√m⟩² = 0.71. Summed over the polar modes, α is 1.55, and with a mean phonon of 28 meV the length √(ħ/2mω) is 13.9 Å. The polaron is bound by 44.5 meV, and its mass is 0.80. With the band's anisotropy, the coupling is taken to add to the polaron's mass as α = 2.53 would in a round band. By direction and band, the masses run from about 0.19 to 6.0 or more, so one mass stands for them only roughly.", "With so narrow a calculated gap, ε∞ and a light band's mass can be far off, and the polarons' values with them."]}, "run_times": {"this_property": ["r²SCAN DFPT Γ-point phonons, permittivity and Born charges with their ground state (8 atoms, 162 k-points, further k-points of its own for the field's response): 2.8 min on 16 vCPUs (Intel Xeon).", "r²SCAN single point with band energies (8 atoms, 60 k-points, bands at 105 k-points): 18 s on 4 vCPUs (Intel Xeon).", "Together these used 46 vCPU-minutes."]}}